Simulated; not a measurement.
{"property": "XPS core-level shifts at a defect", "host": "α-Al₂O₃", "formula": "Al2O3", "space_group": "R-3c", "defect": "Ge on a site of Al next to La on a site of Al", "symbol": "Ge_Al–La_Al(-1)", "charge": -1, "series": ["Core-level shifts of Ge in α-Al₂O₃", "Core-level shifts of the host's atoms around a guest on a site of Al next to La on a site of Al in α-Al₂O₃"], "method": "Every value is calculated by DFT, and not measured, in the plane-wave PAW program VASP 6.6.1. The cell has 190 sites, on a lattice from r²SCAN in our DFT code, with one mean-value k-point, a cutoff of 410 eV, a finer grid for the density than usual and the PAW files Al_GW, Ge_d_GW, La and O. The start is the lowest state of this charge in an earlier search of many sites, shapes and spins, in r²SCAN and HSE06. Its relaxation is in the meta-GGA r²SCAN, as a closed shell. That state's bonds, charges and core levels are used to choose at most three atoms, within 5.5 Å of the defect. On that structure, r²SCAN, the screened hybrid HSE06 and the GGA PBEsol give each one's binding energy as the difference of two total energies (ΔSCF), without and with a whole core hole. Its electron leaves the cell, the valence electrons relax, and the atoms and the other core electrons are held. The hole has no spin, and there is no spin–orbit coupling. Such an energy holds a constant of the PAW file, so only its shift is given, from a reference in the same supercell. Our own code aligns each cell with the perfect one by its far atoms' core levels, and takes out the potential of a charged defect's images, as Kumagai and Oba's point charges (Phys. Rev. B 89, 195205) in the crystal's calculated static permittivity. Bader charges are from critic2, with the smooth valence density summed in the whole density's basins, so they can differ from all-electron ones. The warm-ups start from neutral atoms' density, which in a charged cell draws a harmless warning from VASP's mixer (BRMIX).", "definitions": "A positive shift is to a higher binding energy. It's that between two peaks of one sample, with one Fermi level, in the limit of few defects. A defect that moves the Fermi level also moves all the peaks together, which isn't counted. A charged defect's own potential is counted, with no screening by free carriers or by a nearby defect of the other sign. The initial-state part is from the Kohn–Sham core level in the ground state, and the screening part is the rest, which is negative where the electrons screen the hole better than at the reference. The final state is the one that an SCF with a closed shell reached, and there are no satellites, widths or intensities. Few atoms lie beside a dilute defect, so a shift doesn't show that its peak could be seen. A small v is a vacancy.", "lab_check": "This method missed its lab check, whose mark was a mean miss of 25%. On 36 shifts of a host's atom with one or two known bonds changed, r²SCAN's mean miss was 0.63 eV, or 56% of the measured shifts' mean size (59% in HSE06 and 52% in PBEsol). Of the 34 that were measured at 0.3 eV or more, it gave 33 the right sign and 1 almost no shift, but it gave the smaller shift of Si–H in silicon the wrong sign. All are lines of O, C, Si, Ge or As, so no metal's line was checked, and none was measured at a lone defect in a bulk crystal. They are of the same bond at a surface, at an interface or in a film, where its strain, screening and charge differ. Our shift was too large in 13 of the 14 where our defect was charged (mostly O–H), and too small in 15 of the 22 where it was neutral. On 6 shifts between two forms of a guest, mostly in heavily doped or implanted samples, r²SCAN's mean miss was 2.55 eV (89%), with every sign right. Most of that miss is from two shifts in SiO₂ between forms of opposite charge, which it made about 2.5 times too large.", "known_error": "In our tests in r²SCAN, a cell about twice as large moved 35 shifts at 16 charged defects by a mean 0.02 eV (1.5% of their mean size) and at most 0.08, and 12 shifts at 6 neutral ones by a mean 0.04 eV (6%) and at most 0.15, at a deep defect in silicon. A cutoff of 600 eV with harder PAW files for the light elements moved 20 shifts by a mean 0.01 eV (0.7%). Like atoms' core levels in the perfect cells differ by up to 0.04 eV, and mostly by under 0.01, so a shift of under 0.1 eV means little. Searching 61 defects again, with three times the random moves, found a lower state at 7 of their 183 stable charges (4%).", "notes": ["La's own line isn't given, as charge that falls into its 4f shell splits that line.", "In our tests on a few gas molecules, the frozen core of this PAW file for Al put two Al 2p shifts a mean 0.15 eV (12%) off all-electron ΔSCF's in PySCF."], "lines": [{"line": "Ge 2p", "atom": "Ge1", "which": "the defect's own Ge", "neighbours_in_r²SCAN": "6 O at 2.04 to 2.32 Å", "Bader_charge_in_r²SCAN_e": 1.35, "against": "the line of Ge_Al(+1) in the same crystal", "shift_eV": {"r²SCAN": -2.98, "HSE06": -2.91, "PBEsol": -2.82}, "agreement_between_methods": "The three methods agree on the sign. They span 0.16 eV, or 6% of their mean size.", "parts_in_r²SCAN_eV": {"initial_state": -2.84, "screening": -0.14}, "alignment_and_images_included_in_r²SCAN_eV": -0.49, "reference_sites_in_r²SCAN": [{"neighbours": "6 O at 1.85 to 1.96 Å", "Bader_charge_e": 2.52}]}, {"line": "O 1s", "atom": "O5", "which": "the O whose bonds the defect changes most, or one of several such, which is on or near a site of its own, 2.1 Å from the nearest part of the defect", "neighbours_in_r²SCAN": "2 Al at 1.79 to 1.90 Å, 1 La at 2.13 Å and 1 Ge at 2.20 Å", "Bader_charge_in_r²SCAN_e": -1.51, "against": "the line of O in the perfect crystal", "shift_eV": {"r²SCAN": -1.66, "HSE06": -1.63, "PBEsol": -1.57}, "agreement_between_methods": "The three methods agree on the sign. They span 0.09 eV, or 6% of their mean size.", "parts_in_r²SCAN_eV": {"initial_state": -1.07, "screening": -0.59}, "alignment_and_images_included_in_r²SCAN_eV": -0.15, "reference_sites_in_r²SCAN": [{"neighbours": "4 Al at 1.86 to 1.97 Å", "Bader_charge_e": -1.68}]}, {"line": "Al 2p", "atom": "Al17", "which": "of the Al at and around the defect, the one with the largest initial-state shift, which is on or near a site of its own, 3.2 Å from the nearest part of the defect", "neighbours_in_r²SCAN": "6 O at 1.90 to 1.94 Å", "Bader_charge_in_r²SCAN_e": 2.52, "against": "the line of Al in the perfect crystal", "shift_eV": {"r²SCAN": -0.55, "HSE06": -0.55, "PBEsol": -0.54}, "agreement_between_methods": "The three methods agree on the sign. They span 0.01 eV, or 2% of their mean size.", "parts_in_r²SCAN_eV": {"initial_state": -0.52, "screening": -0.03}, "alignment_and_images_included_in_r²SCAN_eV": -0.12, "reference_sites_in_r²SCAN": [{"neighbours": "6 O at 1.86 to 1.97 Å", "Bader_charge_e": 2.52}]}], "structure_in_r²SCAN": {"shape": "One Ge lies on a 6-fold site of Al, with 6 O at 2.04 to 2.32 Å. One La lies 0.60 Å from a 6-fold site of Al, with 10 O at 2.13 to 3.03 Å. Those two atoms are 3.32 Å apart.", "largest_force_eV_per_Å": 0.03, "triplet_above_the_closed_shell_at_this_structure_and_k_point_eV": 3.44, "nearest_and_most_shifted_atoms": {"columns": "atom, x, y and z (Å from the defect's middle), Bader charge (e), and initial-state shift (eV; Al 2p, Ge 2p and O 1s) from its own site in the perfect crystal, or for one of the defect's own atoms from its reference", "rows": ["Ge1 1.186 -0.729 0.907 +1.35 -2.84", "La2 -1.186 0.729 -0.907 +2.04 –", "O3 3.126 -0.760 1.524 -1.61 -0.79", "O4 0.053 -2.313 1.559 -1.61 -0.80", "O5 -0.174 -1.141 -0.771 -1.51 -1.07", "O6 -0.286 2.672 -0.655 -1.59 -0.76", "O7 -3.327 0.661 -0.639 -1.59 -0.67", "O8 0.216 1.207 1.448 -1.62 -0.82", "O9 2.051 -1.967 -0.757 -1.61 -0.77", "O10 1.840 0.738 -0.765 -1.63 -0.54", "O11 0.298 0.689 -2.905 -1.63 -0.84", "O12 -2.051 -0.554 -2.898 -1.64 -0.76", "O13 -1.961 2.109 -2.882 -1.64 -0.73", "O14 -1.953 -0.676 1.390 -1.67 +0.03", "Al15 3.601 -2.013 0.167 +2.52 -0.52", "Al16 1.210 -0.686 -1.989 +2.52 -0.47", "Al17 -1.234 0.748 -4.058 +2.52 -0.52"]}, "references": {"Ge_Al(+1)": "One Ge lies on a 6-fold site of Al, with 6 O at 1.85 to 1.96 Å."}, "primitive_cell_Å": ["-4.7596 0.0000 0.0000", "2.3798 -4.1219 0.0000", "-2.3798 1.3740 4.3321"], "supercell_matrix": [[-2, -3, -1], [0, 2, -1], [3, 0, -1]], "nearest_image_Å": 12.7}, "run_times": ["r²SCAN relaxation in VASP, with core levels and a triplet's single point, 2 runs (190 atoms): 810 to 1,007 s each on 16 vCPUs (AMD EPYC).", "r²SCAN relaxation of the perfect cell in VASP, with core levels (190 atoms): 185 s on 16 vCPUs (Intel Xeon).", "r²SCAN single point in VASP, and its Bader charges in critic2, 3 runs (190 atoms): 328 to 443 s each on 16 vCPUs (AMD EPYC, Intel Xeon).", "r²SCAN single points without a core hole and with each, in VASP, from a semilocal warm-up, 4 runs (190 atoms): 386 to 1,396 s each on 16 vCPUs (AMD EPYC).", "HSE06 single point without a core hole, in VASP, from a semilocal warm-up, 3 runs (190 atoms): 898 to 1,211 s each on 16 vCPUs (AMD EPYC).", "HSE06 single point with a core hole, in VASP, from a semilocal warm-up, 6 runs (190 atoms): 964 to 1,406 s each on 16 vCPUs (AMD EPYC, Intel Xeon).", "PBEsol single points without a core hole and with each, in VASP, from a semilocal warm-up, 4 runs (190 atoms): 163 to 413 s each on 16 vCPUs (AMD EPYC).", "PBEsol single point without a core hole, in VASP, from a semilocal warm-up (190 atoms): 137 s on 16 vCPUs (AMD EPYC)."]}